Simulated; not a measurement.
{"material": "amorphous Si₇₄Te₂₆ oxide", "family": "optical oxide films and glasses", "design": {"base": "Si", "second": "Te", "second_percent": 26, "third": null, "third_percent": 0, "fourth": null, "fourth_percent": 0}, "nominal_atomic_percent": {"O": 66.67, "Si": 24.67, "Te": 8.67}, "method": "The learned potential PET-MAD-S 1.6 cooled 6 melts of about 102 atoms (starting temperature 4000 to 4400 K) at 89 to 96 K/ps, with its pressure corrected to DFT's, to 45% of their starting temperature, and then to 300 K in a few ps. r²SCAN+rVV10 then relaxed each glass's atoms and volume at 0 K. Springs kept the hot anions from pairing. So fast a quench leaves more disorder than a real glass has, and the composition may really crystallise or unmix. VASP then calculated the cells in r²SCAN+rVV10 at one k-point, without spin. A cell counts as relaxed if no force is over 0.15 eV/Å. A learned potential proposes how the ions follow a strain or a field, and directions in which it slides are pinned. That can leave one cell's modulus a fifth too high. The moduli are Voigt's averages, an upper bound. Neighbours are counted within 1.32 times the cation's usual distance to its three nearest anions, and their means are over the cations. The mean bond length averages each kind of bond's median. The formation energy is from the elements' crystals and molecules, whose runs had their own cutoff and k-meshes, with no correction. The electrons' responses are plain r²SCAN's. The spectrum is of independent electrons on a finer mesh, with the empty bands raised by HSE06's shift. Tauc's line is fitted where α is 30,000 to 200,000 per cm, and no gap is given where it ends well below the cells' lowest transitions. The index is at 633 nm, from ε∞ in a finite field, with that spectrum's dispersion.", "check_against_measurements": {"summary": "Against measurements on dense films and bulk glasses of oxides and oxynitrides, this method's mean error, and its root-mean-square error in a change, were: density 1% low and 5% (45 cases); Young's modulus 18% low and 21% (29 cases); index 1% high and 3% (34 cases); dielectric constant κ 3% low and 37% (76 cases); Tauc gap 13% low and 23% (31 cases, and 1 with no value). Over amorphous materials of all sorts, they were 1% high and 2% for 50 bond lengths, and 1% high and 13% for 53 coordination numbers. No formation energy or thermal conductivity was compared.", "properties": {"density": {"bar": "met", "least_change_taken_as_resolved": "12%"}, "Young's modulus": {"bar": "missed, with an error in a change of 21% (23% among films), against a bar of 11% and 64% for predicting no change", "least_change_taken_as_resolved": "26%"}, "refractive index": {"bar": "missed, with an error in a change of 4.1% among films, against a bar of 3.5% and 19% for predicting no change", "least_change_taken_as_resolved": "7%"}, "dielectric constant κ": {"bar": "missed, with an error in a change of 37% (45% among films), against a bar of 15% and 90% for predicting no change", "least_change_taken_as_resolved": "57%"}, "Tauc gap": {"bar": "missed, with an error in a change of 23%, against a bar of 9% and 39% for predicting no change", "least_change_taken_as_resolved": "26%"}, "mean bond length": {"bar": "missed, with an error in a change of 2.7% among films, against a bar of 2% and 22% for predicting no change", "least_change_taken_as_resolved": "4%"}, "mean coordination number": {"bar": "missed, with an error in a change of 13% (15% among films), against a bar of 10% and 69% for predicting no change", "least_change_taken_as_resolved": "17%"}}}, "density_g_per_cm3": {"mean": 3.269, "standard_error": 0.07, "cells": 6}, "youngs_modulus_gpa": {"mean": 59.943, "standard_error": 5.76, "cells": 6}, "refractive_index": {"mean": 1.652, "standard_error": 0.021, "cells": 4}, "static_dielectric_constant": {"mean": 6.23, "standard_error": 0.381, "cells": 4}, "tauc_gap_ev": {"mean": 4.148, "standard_error": 0.312, "cells": 4}, "mean_coordination": {"mean": 4.02, "standard_error": 0.02, "cells": 6}, "mean_bond_length_angstrom": {"mean": 1.707, "standard_error": 0.003, "cells": 6}, "formation_energy_ev_per_atom": {"mean": -2.469, "standard_error": 0.007, "cells": 6}, "reuss_lower_bound_on_youngs_modulus_gpa": 47.425, "neighbours": {"O": {"Si": {"number": 1.488, "median_distance_angstrom": 1.621}, "Te": {"number": 0.522, "median_distance_angstrom": 1.95}}, "Si": {"O": {"number": 4.027, "median_distance_angstrom": 1.621}}, "Te": {"O": {"number": 4.0, "median_distance_angstrom": 1.95}}}, "spectrum": {"note": "Near and below the gap it includes the defect states that so fast a quench leaves.", "photon_energy_ev": [3.1, 3.6, 4.1, 4.6, 5.1, 5.6, 6.1, 6.6, 7.1], "epsilon_2": [0.0, 0.0, 0.023, 0.127, 0.369, 0.765, 0.998, 1.291, 1.594]}, "notes_on_the_results": {"remarks": ["HSE06's highest filled and lowest empty levels at Γ, which may be a defect's, lie 3.86, 3.90, 4.72, 4.10 eV apart in the cells. It puts the six levels on each side of the gap 1.02 eV further apart, on average, than r²SCAN does.", "Tauc's line is fitted to the cells' mean r²SCAN spectrum of independent electrons, raised by that much, where α is 30,000 to 200,000 cm⁻¹. α first reaches 10,000 cm⁻¹ at 4.55 eV and 100,000 cm⁻¹ at 5.50 eV.", "The cells' own indices are 1.650, 1.663, 1.596, 1.697, and those cells' mean density is 3.222 g/cm³."]}, "run_times": ["melt and quench on the learned potential PET-MAD-S 1.6 (with VASP's single points, to correct its pressure), 6 runs (99 to 102 atoms): 6,871 to 13,885 s each on 4 vCPUs (AMD EPYC).", "r²SCAN+rVV10 relaxation in VASP, 6 runs (99 to 102 atoms): 320 to 1,642 s each on 16 vCPUs (AMD EPYC, Intel Xeon).", "r²SCAN response to a field in VASP, 4 runs (99 to 102 atoms): 843 to 2,171 s each on 16 vCPUs (AMD EPYC, Intel Xeon).", "r²SCAN response to a field in VASP (again, by damped steps, as the Born charges had missed their sum rule), 3 runs (102 atoms): 1,614 to 2,614 s each on 16 vCPUs (AMD EPYC).", "r²SCAN+rVV10 force constants in VASP, 4 runs (99 to 102 atoms): 627 to 770 s each on 16 vCPUs (AMD EPYC, Intel Xeon).", "r²SCAN+rVV10 elastic constants in VASP, 6 runs (99 to 102 atoms): 816 to 1,845 s each on 16 vCPUs (AMD EPYC).", "HSE06 levels in VASP, 4 runs (99 to 102 atoms): 126 to 230 s each on 16 vCPUs (AMD EPYC).", "r²SCAN optical spectrum in VASP, 4 runs (99 to 102 atoms): 569 to 1,023 s each on 16 vCPUs (AMD EPYC, Intel Xeon)."]}